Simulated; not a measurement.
{"formula": "C10H14ClN5O4", "space_group": "P2_1/m", "property": "relaxed structure and formation energy", "method": {"name": "r²SCAN+rVV10", "program": "dft", "known_error": "On molecular and organic crystals with hydrogen in our tests, none with a Hubbard U, it put 14 formation energies 0.1 eV per atom below their measured enthalpies, and made volumes 5% too small, on average. Its competing phases and elements may have used any of our builds. Put on one zero, their energies agreed within 0.13 meV per atom in nine of ten, but about one magnetic run in fifty ended in another state."}, "notes": ["The hull is built from a list of measured and predicted phases of these elements, in the same method. Most of those were relaxed by a learned potential and then loosely by DFT, which in a few left the potential's cell as it was.", "The formation energy leaves out zero-point energy, which matters with so much hydrogen, and in our tests those of compounds rich in N–H bonds lay 0.06 to 0.19 eV per atom below their measured enthalpies.", "The cohesive energy is relative to free atoms, and not to free molecules.", "An organic compound can lie far above the hull and still keep, since its bonds change only over high barriers.", "The groups are judged by their atoms' distances, and leave out bonds to metals.", "A label such as C1 counts that element's sites, in the structure's order.", "The formation energy is relative to graphite, H₂ molecules, O₂ molecules, N₂ molecules and Cl₂ molecules.", "Our list of phases has no other structure of this formula, so none was compared.", "In a crystal of molecules, the gap in r²SCAN+rVV10 was typically 35 to 45% narrower than by G₀W₀ in our tests."], "structure": {"cell": {"a": 5.051, "b": 22.676, "c": 5.728, "beta": 109.98}, "sites": [["C", "4f", 0.0748, 0.0194, 0.4461], ["C", "4f", 0.2722, 0.0991, 0.3603], ["C", "4f", 0.2146, 0.6423, 0.1249], ["C", "4f", 0.3254, 0.0532, 0.2283], ["C", "4f", 0.327, 0.695, 0.0246], ["H", "2e", 0.7777, 0.25, 0.7357], ["H", "2e", 1.0115, 0.25, 1.029], ["H", "4f", 0.043, 0.1039, 0.6142], ["H", "4f", 0.2213, 0.539, 0.2109], ["H", "4f", 0.3263, 0.1455, 0.3671], ["H", "4f", 0.2772, 0.6916, 0.824], ["H", "4f", 0.4393, 0.0531, 0.0995], ["H", "4f", 0.4444, 0.197, 0.8873], ["O", "4f", 0.0455, 0.6521, 0.2376], ["O", "4f", 0.3045, 0.5925, 0.0886], ["N", "2e", 0.7984, 0.25, 0.9207], ["N", "4f", 0.116, 0.0772, 0.4936], ["N", "4f", 0.2011, 0.0041, 0.2836], ["Cl", "2e", 0.3396, 0.25, 0.3822]], "relaxed_in": "r²SCAN+rVV10", "before_relaxation": {"source": "a measured one from the Crystallography Open Database", "space_group": "P2_1/m", "cell": {"a": 5.309, "b": 22.941, "c": 5.702, "beta": 107.93}, "sites": [["C", "4f", 0.0703, 0.0187, 0.4398], ["C", "4f", 0.2378, 0.0968, 0.3255], ["C", "4f", 0.2559, 0.6438, 0.1683], ["C", "4f", 0.3078, 0.0502, 0.2159], ["C", "4f", 0.3658, 0.6955, 0.0673], ["H", "2e", 0.6966, 0.25, 0.6899], ["H", "2e", 0.9152, 0.25, 0.918], ["H", "4f", 0.0247, 0.0971, 0.5492], ["H", "4f", 0.2387, 0.531, 0.2527], ["H", "4f", 0.2823, 0.1355, 0.3091], ["H", "4f", 0.3131, 0.6934, 0.8889], ["H", "4f", 0.41, 0.0509, 0.1096], ["H", "4f", 0.4424, 0.1952, 0.8706], ["O", "4f", 0.1026, 0.6528, 0.2873], ["O", "4f", 0.3315, 0.5946, 0.1183], ["N", "2e", 0.7375, 0.25, 0.8552], ["N", "4f", 0.0893, 0.0765, 0.4647], ["N", "4f", 0.2023, 0.0018, 0.2887], ["Cl", "2e", 0.2731, 0.25, 0.3225]]}}, "values": {"formation_energy_eV_per_atom": -0.4, "energy_above_hull_meV_per_atom": 163, "cohesive_energy_eV_per_atom": 4.71, "band_gap_eV": 3.19, "gap_is_direct": false, "least_direct_gap_eV": 3.25, "density_g_per_cm3": 1.64, "volume_Å3_per_atom": 9.07, "magnetic_order": "none", "covalent_groups_of_non_metals_per_formula_unit": {"C6H8N4": 1, "C4H6NO4": 1}, "dimensions_of_bonding": 0, "is_polar": false, "nearest_neighbours_Å": {"H–N": 1.03, "C–H": 1.08, "C–O": 1.25, "C–N": 1.34, "H–Cl": 2.13}, "neighbours": {"C1": "2 N at 1.34 Å and 1 C at 1.43 Å", "C2 and C4": "1 H at 1.08 Å, 1 N at 1.36 to 1.37 Å and 1 C at 1.37 Å (N–C–C 107°)", "C3": "2 O at 1.25 and 1.26 Å (126° apart) and 1 C at 1.52 Å", "C5": "2 H at 1.09 Å (108° apart), 1 N at 1.48 Å and 1 C at 1.52 Å (N–C–C 110°)", "H1": "1 N at 1.03 Å, facing 1 Cl at 2.44 Å (N–H···Cl 127°)", "H2": "1 N at 1.04 Å, facing 1 Cl at 2.13 Å (N–H···Cl 151°)", "H3 and H4": "1 N at 1.07 to 1.08 Å, facing 1 O at 1.53 to 1.54 Å (N–H···O 166 to 169°)", "H5, H6, H7 and H8": "1 C at 1.08 to 1.09 Å", "O1 and O2": "1 C at 1.25 to 1.26 Å", "N1": "2 H at 1.03 and 1.04 Å (109° apart) and 2 C at 1.48 Å (C–N–C 115°)", "N2 and N3": "1 H at 1.07 to 1.08 Å and 2 C at 1.34 to 1.37 Å (C–N–C 108 to 109°)", "Cl": "1 H at 2.13 Å"}, "lowest_mixture_of_other_formulas": [{"formula": "NH4CH2O2N", "space_group": "Ibam", "share_of_atoms": 0.404, "formation_energy_eV_per_atom": -0.731, "structure_is_from": "the Materials Project"}, {"formula": "C", "share_of_atoms": 0.243}, {"formula": "NH4Cl", "space_group": "P-43m", "share_of_atoms": 0.176, "formation_energy_eV_per_atom": -0.706, "structure_is_from": "the Materials Project"}, {"formula": "NH4HCO3", "space_group": "Pccn", "share_of_atoms": 0.147, "formation_energy_eV_per_atom": -0.965, "structure_is_from": "the Materials Project"}, {"formula": "N2", "space_group": "P4_2/mnm", "share_of_atoms": 0.029, "formation_energy_eV_per_atom": -0.047, "structure_is_from": "the Materials Project"}], "energy_above_that_mixture_meV_per_atom": 163}, "measured": ["The calculation began from the structure of COD 2017037 (Gao et al., Acta Crystallographica C, 2009, doi:10.1107/S0108270109005836)."], "notes_on_the_results": {"notes": ["DFT reaches this structure both by itself and after a learned potential has taken the relaxation's first steps. No distortion of lower symmetry was looked for, except any that an order of spins or orbitals brings, so the crystal may be unstable against one.", "Its volume ends 7% smaller than in the measured structure from which it began. The calculation leaves out thermal and zero-point expansion.", "The strongest bonds, judged by their lengths, form separate C₆H₈N₄ and C₄H₆O₄N groups and single Cl atoms, and the shortest contact between those is H–O at 1.53 Å. Between atoms other than H it is O–N at 2.59 Å.", "No moments survive from a start with parallel spins.", "The band gap is indirect, from the zone-boundary point k = (0, 0.5, 0) to the zone-boundary point k = (0, 0, 0.5). The least direct gap lies at the zone-boundary point k = (0, 0, 0.5). Here k is in the reciprocal axes of the conventional cell."]}, "run_times": {"relaxation_and_ground_state": ["The learned potential PET-MAD, first guess at the structure, which DFT may not use (68 atoms): 49 s on 4 vCPUs (AMD EPYC).", "r²SCAN+rVV10 single point, 2 runs (68 atoms, 20 k-points, spin-polarised): 15 s each on 16 vCPUs (AMD EPYC).", "r²SCAN+rVV10 relaxation, 4 runs (68 atoms): from 6 s (15 k-points, 2 steps) to 46 s (20 k-points, 14 steps) on 16 vCPUs (AMD EPYC), summing to 96 s.", "r²SCAN+rVV10 single point with band energies, 2 runs (68 atoms, 20 k-points): 13 s (bands at 21 k-points) and 38 s (bands at 79 k-points) on 16 vCPUs (AMD EPYC).", "Together these used 50 vCPU-minutes."]}}